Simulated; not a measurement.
{"formula": "C14H18N4O4S2", "space_group": "P-1", "property": "band gap under pressure", "method": {"name": "r²SCAN+rVV10, from cells of slightly less and more volume with the shape and atoms relaxed, at 0 K", "program": "dft", "known_error": "In our tests of r²SCAN on nine mostly stiff crystals without moments, the gap's dE/d ln V was on average 1.0 eV from the measured one and its dE/dP 7 meV per GPa, though a soft crystal's error per GPa can be many times that."}, "notes": ["Its molecules, chains or layers are only weakly bound to one another, so the modulus, and any slope per GPa, is rough.", "The remaining notes are on the crystal's structure and ground state.", "In a crystal of molecules, the gap in r²SCAN+rVV10 was typically 35 to 45% narrower than by G₀W₀ in our tests."], "caution": "Some of these results are doubtful; see the notes after them.", "values": {"gap_slope_with_pressure_meV_per_GPa": -42.5, "gap_slope_with_log_volume_eV": 0.53, "least_direct_gap_slope_with_log_volume_eV": 0.19, "hydrostatic_bulk_modulus_GPa": 12.6}, "structure": {"cell": {"a": 6.162, "b": 7.798, "c": 9.449, "alpha": 80.3, "beta": 80.6, "gamma": 71.28}, "sites": [["C", "2i", 0.0211, 0.1655, 0.0214], ["C", "2i", 0.0584, 0.7681, 0.3381], ["C", "2i", 0.1873, 0.874, 0.9318], ["C", "2i", 0.2064, 0.0411, 0.9542], ["C", "2i", 0.3656, 0.5638, 0.8539], ["C", "2i", 0.3815, 0.7413, 0.8605], ["C", "2i", 0.4095, 0.8183, 0.4437], ["H", "2i", 0.0122, 0.0836, 0.6704], ["H", "2i", 0.0391, 0.2945, 0.0374], ["H", "2i", 0.0767, 0.2973, 0.6494], ["H", "2i", 0.1812, 0.7245, 0.2445], ["H", "2i", 0.1377, 0.3066, 0.2982], ["H", "2i", 0.3111, 0.9623, 0.4259], ["H", "2i", 0.3655, 0.0743, 0.918], ["H", "2i", 0.5145, 0.7722, 0.3447], ["H", "2i", 0.5161, 0.7892, 0.5312], ["O", "2i", 0.0437, 0.7842, 0.6177], ["O", "2i", 0.2657, 0.3599, 0.252], ["N", "2i", 0.3591, 0.4191, 0.8462], ["N", "2i", 0.4316, 0.2186, 0.1958], ["S", "2i", 0.208, 0.6909, 0.495]], "relaxed_in": "r²SCAN+rVV10", "starting_structure": "a measured one from the Crystallography Open Database"}, "ground_state": {"method": "r²SCAN+rVV10", "program": "dft", "energy_above_hull_meV_per_atom": 343, "band_gap_eV": 2.43, "magnetic_order": "none"}, "notes_on_the_results": {"notes": ["With 2% less and more volume (steps of 0.02 in ln V), and the shape and atoms relaxed, the pressure changes by +0.27 and −0.23 GPa, which is a bulk modulus of 12.6 GPa. Each 1% of volume changes a by 0.37%, b by 0.34% and c by 0.30%, and the angles too.", "The r²SCAN+rVV10 gap changes by −11 meV when squeezed and by +11 meV when stretched, so dE/d ln V is 0.53 eV and dE/dP is −42.5 meV per GPa.", "The least direct gap changes by −4 meV when squeezed and by +4 meV when stretched, so its dE/d ln V is 0.19 eV and its dE/dP is −15.3 meV per GPa.", "A slope of under 1 eV in the volume is within the method's error, so even its sign is unsure."]}, "run_times": {"this_property": ["r²SCAN+rVV10 relaxation in a fixed cell, 11 runs (42 atoms, 100 k-points): from 22 s (1 step) to 2.9 min (9 steps) on 16 vCPUs (Intel Xeon), summing to 14 min.", "r²SCAN+rVV10 single point with band energies, 3 runs (42 atoms, 24 k-points): from 12 s (bands at 77 k-points) to 28 s (bands at 41 k-points) on 16 vCPUs (Intel Xeon), summing to 63 s.", "Together these used 4.1 vCPU-hours."]}}